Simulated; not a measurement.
{"formula": "MgS", "space_group": "P6_3mc", "property": "refractive index and optical absorption", "method": {"name": "r²SCAN by independent particles, moved to HSE06's gap, without excitons, local fields, phonons or spin–orbit coupling", "program": "dft", "known_error": "In our tests on 54 crystals with direct gaps over 1.2 eV, it missed the refractive index measured below the gap by 3% on average, while Abbe numbers were about a quarter too high, and absorption near the edge was often only half the measured."}, "notes": ["The remaining notes are on the crystal's structure and ground state.", "The gap in r²SCAN is typically 20 to 30% too narrow, by our tests."], "values": {"refractive_index_at_long_wavelengths": 1.97, "electronic_permittivity": 3.87, "refractive_index_at_589_nm": 2.02, "refractive_index_at_589_nm_by_polarisation": {"across c": 2.02, "along c": 2.03}, "birefringence_at_long_wavelengths": 0.007, "birefringence_at_589_nm": 0.008, "abbe_number": 25, "onset_of_direct_absorption_at_1_per_μm_eV": 4.58, "onset_above_band_gap_eV": 0.05, "onset_of_direct_absorption_at_10_per_μm_eV": 5.53, "direct_absorption_at_589_nm_per_μm": 0, "efficiency_of_an_ideal_solar_cell_0.5_μm_thick_by_direct_absorption_percent": 0.0}, "measured": ["Measured on MgS (rock-salt, Fm-3m): electronic permittivity 5.11.", "Measured on MgS (B1, Fm-3m): refractive index 2.271 (at 589 nm).", "Measured on MgS (Fm-3m): refractive index 2.268 (at 589 nm, 298 K).", "Measured on MgS (halite type, Fm-3m): refractive index 2.272 (at 589 nm).", "Measured on MgS (halite structure, Fm-3m): refractive index 2.27 (at 589 nm).", "Measured on MgS (Fm-3m): refractive index 2.271 (at 589 nm, 298 K)."], "structure": {"cell": {"a": 4.015, "c": 13.002}, "sites": [["Mg", "2a", 0, 0, 0], ["Mg", "2b", "1/3", "2/3", 0.2491], ["S", "2a", 0, 0, 0.311], ["S", "2b", "1/3", "2/3", 0.0607]], "relaxed_in": "r²SCAN", "starting_structure": "a calculated one from the Alexandria database"}, "ground_state": {"method": "r²SCAN", "program": "dft", "energy_above_hull_meV_per_atom": 27, "magnetic_order": "none"}, "notes_on_the_results": {"notes": ["Every transition is moved up by 0.39 eV, which makes the least direct gap 4.53 eV, as in HSE06. That is also its band gap.", "The transition across r²SCAN's least direct gap, at Γ, is allowed: its Kane energy 2|p|²/m is 3.88 eV, as a mean over polarisations (0.00 across c and 12 along c). Another strong transition lies only 0.05 eV higher, and isn't counted.", "The polarisations' onsets lie close together: their spread, from where one reaches 1 per μm to where all do, is 0.05 eV.", "Up to 12 eV, the mean ε₂, smoothed by 0.1 eV, has peaks of 9.3 at 6.9 eV and 7.8 at 9.2 eV.", "The onsets share the error of HSE06's gap. In our tests on crystals other than halides to which it gave 4 to 6 eV, HSE06 missed 14 measured band gaps by 0.4 eV on average, nearly always too narrow, and 28 edges of absorption by as much, either way.", "The remaining notes are on the crystal's structure and ground state.", "The crystal lies 27 meV per atom above another structure of this formula, a measured one (COD 9008672) in space group Fm-3m."]}, "run_times": {"this_property": ["HSE06 single point with band energies (8 atoms, 50 k-points, bands at 3 k-points): 12 s on 16 vCPUs (AMD EPYC).", "r²SCAN single point with independent-particle optics (8 atoms, 147 k-points, 67 bands, k·p interpolation between the k-points): 37 s on 4 vCPUs (AMD EPYC).", "r²SCAN single point with independent-particle optics (8 atoms, 147 k-points, 1 k-point for the optics, 18 empty bands): 7 s on 4 vCPUs (AMD EPYC).", "Together these used 6.1 vCPU-minutes."]}}